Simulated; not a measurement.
{"formula": "HfRuIrZn", "space_group": "Pmmm", "property": "relaxed structure and formation energy", "method": {"name": "r²SCAN", "program": "dft", "known_error": "On alloys and other crystals with few anions or none in our tests, it missed measured formation enthalpies by 0.05 eV per atom and volumes by 1.5% on average. Its competing phases and elements may have used any of our builds. Put on one zero, their energies agreed within 0.13 meV per atom in nine of ten, but about one magnetic run in fifty ended in another state."}, "notes": ["A learned potential took the relaxation's first steps, and DFT finished it. No distortion of lower symmetry was looked for, except any that an order of spins or orbitals brings, so the crystal may be unstable against one.", "The values with spin–orbit coupling rest on a further run, with no atom moved. All the others leave it out.", "The hull is built from a list of measured and predicted phases of these elements, in the same method. Most of those were relaxed by a learned potential and then loosely by DFT, which in a few left the potential's cell as it was.", "In our tests the cohesive energies of 22 transition metals missed by 0.4 eV per atom on average, and a compound carries its elements' errors in proportion.", "The states at the Fermi level are averaged over about 0.1 eV.", "Our list of phases has no other structure of this formula, so none was compared."], "values": {"formation_energy_eV_per_atom": -0.599, "energy_above_hull_meV_per_atom": 47, "cohesive_energy_eV_per_atom": 5.91, "band_gap_eV": 0.0, "states_at_fermi_level_per_eV_per_atom": 0.56, "unenhanced_sommerfeld_coefficient_mJ_per_K2_per_mol_of_atoms": 1.31, "density_g_per_cm3": 14.7, "volume_Å3_per_atom": 15.17, "magnetic_order": "none", "formation_energy_with_spin_orbit_eV_per_atom": -0.597, "band_gap_with_spin_orbit_eV": 0.0, "states_at_fermi_level_with_spin_orbit_per_eV_per_atom": 0.58, "dimensions_of_bonding": 3, "is_polar": false, "nearest_neighbours_Å": {"Hf–Ru": 2.7, "Ir–Zn": 2.7}, "neighbours": {"Hf": "4 Ru at 2.70 Å, 4 Ir at 2.72 Å, 4 Zn at 3.02 Å and 2 Hf at 3.34 Å", "Ru": "4 Hf at 2.70 Å, 4 Zn at 2.72 Å and 4 Ir at 3.02 Å", "Ir": "4 Zn at 2.70 Å, 4 Hf at 2.72 Å and 4 Ru at 3.02 Å", "Zn": "4 Ir at 2.70 Å, 4 Ru at 2.72 Å and 4 Hf at 3.02 Å"}, "shortest_distances_of_other_pairs_Å": {"Ru–Ru": 3.34, "Ir–Ir": 3.34, "Zn–Zn": 3.34}, "lowest_mixture_of_other_formulas": [{"formula": "HfIr2Zn", "space_group": "Fm-3m", "share_of_atoms": 0.5, "formation_energy_eV_per_atom": -0.802, "structure_is_from": "the Materials Project"}, {"formula": "HfRu", "space_group": "Pm-3m", "share_of_atoms": 0.25, "formation_energy_eV_per_atom": -0.864, "structure_is_from": "the Materials Project"}, {"formula": "RuZn3", "space_group": "I4/mmm", "share_of_atoms": 0.167, "formation_energy_eV_per_atom": -0.175, "structure_is_from": "the Materials Project"}, {"formula": "Ru", "share_of_atoms": 0.083}], "energy_above_that_mixture_meV_per_atom": 47}, "structure": {"cell": {"a": 3.335, "b": 4.241, "c": 4.29}, "sites": [["Hf", "1a", 0, 0, 0], ["Ru", "1f", 0.5, 0.5, 0], ["Ir", "1d", 0.5, 0, 0.5], ["Zn", "1g", 0, 0.5, 0.5]], "relaxed_in": "r²SCAN", "before_relaxation": {"source": "a calculated one from the Alexandria database", "space_group": "Pmmm", "cell": {"a": 3.362, "b": 4.279, "c": 4.317}, "sites": [["Hf", "1a", 0, 0, 0], ["Ru", "1f", 0.5, 0.5, 0], ["Ir", "1d", 0.5, 0, 0.5], ["Zn", "1g", 0, 0.5, 0.5]]}}, "notes_on_the_results": {"notes": ["The formation energy is relative to hcp Hf, hcp Ru, fcc Ir and hcp Zn.", "No lower state came from starting with parallel or opposed spins."]}, "run_times": {"relaxation_and_ground_state": ["The learned potential PET-MAD, first guess at the structure, which DFT may not use (4 atoms): 13 s on 4 vCPUs (AMD EPYC).", "r²SCAN single point, 11 runs: from 11 s (4 atoms, 160 k-points, spin-polarised) to 36 s (8 atoms, 288 k-points, spin-polarised, light settings) on 4 vCPUs (Intel Xeon), summing to 4.0 min.", "r²SCAN relaxation (4 atoms, 576 k-points, 6 steps): 23 s on 4 vCPUs (Intel Xeon).", "r²SCAN relaxation (4 atoms, 3,388 k-points, 4 steps): 16 s on 16 vCPUs (Intel Xeon).", "r²SCAN single point with band energies (4 atoms, 756 k-points, bands at 569 k-points): 26 s on 4 vCPUs (Intel Xeon).", "r²SCAN single point with density of states (4 atoms, 2,662 k-points): 42 s on 4 vCPUs (Intel Xeon).", "r²SCAN+SOC single point with density of states (4 atoms, 2,662 k-points): 22 s on 16 vCPUs (Intel Xeon).", "Together these used 33 vCPU-minutes."]}}